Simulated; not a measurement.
{"formula": "Ba3TiO5", "space_group": "I4/mcm", "property": "electronic permittivity and Born charges", "method": {"name": "HSE06 perturbation theory, with the ions held, on the structure from r²SCAN", "program": "dft", "known_error": "In our tests of HSE06 on 19 crystals without moments, the electronic permittivity was typically 2% from the measured one, and at worst 35% too low."}, "notes": ["The indices and the reflectance, at normal incidence, hold well below the gap and above the vibrations, and the polarisability is by Clausius and Mossotti's relation. A single permittivity is a mean over directions, and the single index and the reflectance follow from the mean electronic permittivity. The principal indices are listed lowest first, and the birefringence is their spread.", "Tensors have x along a and y in the plane of a and b, and a Born tensor is that of the atom at its site's listed position, with a row for each direction of the field. An element's sites are numbered in the structure's order.", "The remaining notes are on the crystal's structure and ground state.", "In a wide-gap oxide of Ti, V, Nb, Ta, Mo or W, the gap in r²SCAN is typically 0 to 15% below the measured edge of absorption, by our tests."], "caution": "Some of these results are doubtful; see the notes after them.", "structure": {"cell": {"a": 7.31, "c": 11.894}, "sites": [["Ba", "4a", 0, 0, 0.25], ["Ba", "8h", 0.1799, 0.6799, 0], ["Ti", "4b", 0, 0.5, 0.25], ["O", "4c", 0, 0, 0], ["O", "16l", 0.1391, 0.6391, 0.3427]], "relaxed_in": "r²SCAN", "starting_structure": "a calculated one from the Materials Project"}, "values": {"electronic_permittivity": 3.68, "refractive_index": 1.92, "principal_refractive_indices": [1.912, 1.912, 1.931], "birefringence": 0.019, "reflectance_below_the_gap": 0.099, "electronic_polarisability_Å3_per_formula_unit": 17.9, "electronic_permittivity_tensor": [[3.66, 0, 0], [0, 3.66, 0], [0, 0, 3.73]], "born_charges_e": [{"site": "Ba1", "mean": 2.66, "tensor": [[2.68, 0, 0], [0, 2.68, 0], [0, 0, 2.62]]}, {"site": "Ba2", "mean": 2.78, "tensor": [[2.81, -0.05, 0], [-0.05, 2.81, 0], [0, 0, 2.71]]}, {"site": "Ti", "mean": 3.41, "tensor": [[3.15, 0, 0], [0, 3.15, 0], [0, 0, 3.95]]}, {"site": "O1", "mean": -2.64, "tensor": [[-2.77, 0.25, 0], [-0.25, -2.77, 0], [0, 0, -2.37]]}, {"site": "O2", "mean": -2.25, "tensor": [[-2.17, -0.49, -0.62], [-0.49, -2.17, -0.62], [-0.74, -0.74, -2.41]]}]}, "ground_state": {"method": "r²SCAN", "program": "dft", "energy_above_hull_meV_per_atom": 0, "magnetic_order": "none"}, "notes_on_the_results": {"notes": ["The structure's stability wasn't tested in HSE06. In r²SCAN a vibration at Γ is imaginary, at 62i cm⁻¹."]}, "run_times": {"this_property": ["HSE06 single point (18 atoms, 2×2×2 k-mesh): 19 s on 16 vCPUs (AMD EPYC).", "HSE06 DFPT permittivity and Born charges with their ground state (18 atoms, 2×2×2 k-mesh): 3.0 min on 16 vCPUs (AMD EPYC).", "Together these used 53 vCPU-minutes."]}}